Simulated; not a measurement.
{"formula": "NH4VO3", "space_group": "Pbcm", "property": "infrared spectrum", "method": {"name": "r²SCAN+rVV10, from the harmonic vibrations at Γ and the Born charges, with the response to a field in r²SCAN", "program": "dft", "known_error": "In our tests of r²SCAN on 200 measured infrared and Raman lines of 41 crystals, half of the frequencies were within 1.6% and nine in ten within 7%, soft ones worst, but no intensity was compared with a measurement."}, "notes": ["By symmetry, the optical modes are 16Ag + 17B1g + 11B2g + 10B3g, seen in Raman spectra alone; 10B1u + 16B2u + 15B3u, seen in infrared spectra alone; and 10Au, seen in neither.", "Only a few kinds of bond are examined in naming a mode's motion, so it may also stretch others.", "The lines are at their harmonic, transverse frequencies, and a negative one is imaginary. Stability away from Γ wasn't calculated. Intensities are areas, averaged over directions and for a mole of the formula as it's written. A relative one has the largest as 100, and is null where symmetry forbids the line. Brackets give the direction of the field that is absorbed. Only the main shares of the kinetic energy are given.", "Harmonic stretches of bonds to H lie several per cent above the real ones.", "The remaining notes are on the crystal's structure and ground state.", "In our tests on thirteen oxides of pentavalent V, the gap in r²SCAN was from 13% narrower than the measured one to 30% wider, and more often wider."], "caution": "Some of these results are doubtful; see the notes after them.", "values": {"infrared_active_lines": 41, "strongest_line_cm-1": 696, "its_intensity_km_per_mol": 1741, "total_intensity_km_per_mol": 9191, "highest_polar_longitudinal_frequency_cm-1": 3428, "lines": [{"frequency_cm-1": -25, "symmetry": "B1u (∥ c)", "relative_intensity": 4, "raman_active": false, "kinetic_energy": "O 46%, N 29%, H 24%"}, {"frequency_cm-1": 24, "symmetry": "B2g", "relative_intensity": null, "raman_active": true, "kinetic_energy": "N 31%, O 28%, V 25%"}, {"frequency_cm-1": 41, "symmetry": "Au", "relative_intensity": null, "raman_active": false, "kinetic_energy": "N 60%, H 33%", "motion": "shifts NH₄ groups"}, {"frequency_cm-1": 71, "symmetry": "B3g", "relative_intensity": null, "raman_active": true, "kinetic_energy": "N 59%, H 38%", "motion": "shifts NH₄ groups"}, {"frequency_cm-1": 76, "symmetry": "B2g", "relative_intensity": null, "raman_active": true, "kinetic_energy": "O 37%, V 24%, H 21%"}, {"frequency_cm-1": 81, "symmetry": "Ag", "relative_intensity": null, "raman_active": true, "kinetic_energy": "V 50%, O 49%"}, {"frequency_cm-1": 91, "symmetry": "B1g", "relative_intensity": null, "raman_active": true, "kinetic_energy": "O 45%, V 38%"}, {"frequency_cm-1": 107, "symmetry": "B1u (∥ c)", "relative_intensity": 1, "raman_active": false, "kinetic_energy": "O 62%, N 23%"}, {"frequency_cm-1": 114, "symmetry": "B1g", "relative_intensity": null, "raman_active": true, "kinetic_energy": "O 50%, V 34%"}, {"frequency_cm-1": 117, "symmetry": "B2u (∥ b)", "relative_intensity": 0, "raman_active": false, "kinetic_energy": "O 47%, V 27%, N 20%"}, {"frequency_cm-1": 133, "symmetry": "B2g", "relative_intensity": null, "raman_active": true, "kinetic_energy": "O 82%"}, {"frequency_cm-1": 134, "symmetry": "B3g", "relative_intensity": null, "raman_active": true, "kinetic_energy": "O 86%"}, {"frequency_cm-1": 137, "symmetry": "Au", "relative_intensity": null, "raman_active": false, "kinetic_energy": "O 83%"}, {"frequency_cm-1": 138, "symmetry": "Ag", "relative_intensity": null, "raman_active": true, "kinetic_energy": "O 62%, N 18%"}, {"frequency_cm-1": 152, "symmetry": "B3u (∥ a)", "relative_intensity": 0, "raman_active": false, "kinetic_energy": "O 72%, V 16%"}, {"frequency_cm-1": 166, "symmetry": "Au", "relative_intensity": null, "raman_active": false, "kinetic_energy": "O 88%"}, {"frequency_cm-1": 179, "symmetry": "Ag", "relative_intensity": null, "raman_active": true, "kinetic_energy": "N 57%, H 16%, V 15%", "motion": "shifts NH₄ groups"}, {"frequency_cm-1": 206, "symmetry": "B1g", "relative_intensity": null, "raman_active": true, "kinetic_energy": "N 36%, V 35%, O 19%"}, {"frequency_cm-1": 207, "symmetry": "B3u (∥ a)", "relative_intensity": 4, "raman_active": false, "kinetic_energy": "N 50%, V 20%, O 15%", "motion": "shifts NH₄ groups"}, {"frequency_cm-1": 207, "symmetry": "B2g", "relative_intensity": null, "raman_active": true, "kinetic_energy": "O 67%, N 17%"}, {"frequency_cm-1": 213, "symmetry": "B2u (∥ b)", "relative_intensity": 2, "raman_active": false, "kinetic_energy": "N 56%, O 21%, H 16%", "motion": "shifts NH₄ groups"}, {"frequency_cm-1": 214, "symmetry": "B1u (∥ c)", "relative_intensity": 0, "raman_active": false, "kinetic_energy": "O 89%"}, {"frequency_cm-1": 227, "symmetry": "B3g", "relative_intensity": null, "raman_active": true, "kinetic_energy": "O 76%, H 20%"}, {"frequency_cm-1": 232, "symmetry": "B1g", "relative_intensity": null, "raman_active": true, "kinetic_energy": "N 74%, H 20%", "motion": "shifts NH₄ groups"}, {"frequency_cm-1": 233, "symmetry": "B2u (∥ b)", "relative_intensity": 2, "raman_active": false, "kinetic_energy": "O 54%, V 31%"}, {"frequency_cm-1": 248, "symmetry": "B2u (∥ b)", "relative_intensity": 5, "raman_active": false, "kinetic_energy": "N 54%, O 27%, H 16%", "motion": "shifts NH₄ groups"}, {"frequency_cm-1": 249, "symmetry": "B1g", "relative_intensity": null, "raman_active": true, "kinetic_energy": "O 69%, N 18%"}, {"frequency_cm-1": 250, "symmetry": "Ag", "relative_intensity": null, "raman_active": true, "kinetic_energy": "N 61%, O 22%, H 18%", "motion": "shifts NH₄ groups"}, {"frequency_cm-1": 256, "symmetry": "B3u (∥ a)", "relative_intensity": 7, "raman_active": false, "kinetic_energy": "N 49%, O 33%", "motion": "shifts NH₄ groups"}, {"frequency_cm-1": 274, "symmetry": "B1u (∥ c)", "relative_intensity": 0, "raman_active": false, "kinetic_energy": "H 59%, O 23%", "motion": "turns NH₄ groups"}, {"frequency_cm-1": 285, "symmetry": "Ag", "relative_intensity": null, "raman_active": true, "kinetic_energy": "O 54%, V 25%, N 17%"}, {"frequency_cm-1": 291, "symmetry": "B2g", "relative_intensity": null, "raman_active": true, "kinetic_energy": "H 59%, O 29%", "motion": "turns NH₄ groups"}, {"frequency_cm-1": 296, "symmetry": "B3u (∥ a)", "relative_intensity": 1, "raman_active": false, "kinetic_energy": "N 34%, O 34%, V 23%"}, {"frequency_cm-1": 298, "symmetry": "B3g", "relative_intensity": null, "raman_active": true, "kinetic_energy": "H 61%, O 20%, N 17%", "motion": "turns NH₄ groups"}, {"frequency_cm-1": 307, "symmetry": "Au", "relative_intensity": null, "raman_active": false, "kinetic_energy": "H 70%, O 17%", "motion": "turns NH₄ groups"}, {"frequency_cm-1": 326, "symmetry": "B3g", "relative_intensity": null, "raman_active": true, "kinetic_energy": "O 80%"}, {"frequency_cm-1": 331, "symmetry": "B1g", "relative_intensity": null, "raman_active": true, "kinetic_energy": "O 92%"}, {"frequency_cm-1": 333, "symmetry": "Au", "relative_intensity": null, "raman_active": false, "kinetic_energy": "O 76%, H 16%"}, {"frequency_cm-1": 341, "symmetry": "B1u (∥ c)", "relative_intensity": 2, "raman_active": false, "kinetic_energy": "O 58%, H 23%, V 17%"}, {"frequency_cm-1": 342, "symmetry": "B2u (∥ b)", "relative_intensity": 0, "raman_active": false, "kinetic_energy": "O 89%"}, {"frequency_cm-1": 345, "symmetry": "B2g", "relative_intensity": null, "raman_active": true, "kinetic_energy": "O 73%, V 20%"}, {"frequency_cm-1": 367, "symmetry": "Ag", "relative_intensity": null, "raman_active": true, "kinetic_energy": "O 89%"}, {"frequency_cm-1": 374, "symmetry": "B3u (∥ a)", "relative_intensity": 0, "raman_active": false, "kinetic_energy": "O 92%"}, {"frequency_cm-1": 392, "symmetry": "B2u (∥ b)", "relative_intensity": 0, "raman_active": false, "kinetic_energy": "O 71%, V 17%"}, {"frequency_cm-1": 396, "symmetry": "B1g", "relative_intensity": null, "raman_active": true, "kinetic_energy": "O 78%"}, {"frequency_cm-1": 402, "symmetry": "B1u (∥ c)", "relative_intensity": 0, "raman_active": false, "kinetic_energy": "H 98%", "motion": "turns NH₄ groups"}, {"frequency_cm-1": 404, "symmetry": "B2g", "relative_intensity": null, "raman_active": true, "kinetic_energy": "H 95%", "motion": "turns NH₄ groups"}, {"frequency_cm-1": 405, "symmetry": "Au", "relative_intensity": null, "raman_active": false, "kinetic_energy": "H 91%", "motion": "turns NH₄ groups"}, {"frequency_cm-1": 416, "symmetry": "B3g", "relative_intensity": null, "raman_active": true, "kinetic_energy": "H 88%", "motion": "turns NH₄ groups"}, {"frequency_cm-1": 435, "symmetry": "B3u (∥ a)", "relative_intensity": 5, "raman_active": false, "kinetic_energy": "H 79%", "motion": "turns NH₄ groups"}, {"frequency_cm-1": 453, "symmetry": "B1g", "relative_intensity": null, "raman_active": true, "kinetic_energy": "H 94%", "motion": "turns NH₄ groups"}, {"frequency_cm-1": 456, "symmetry": "Ag", "relative_intensity": null, "raman_active": true, "kinetic_energy": "H 93%", "motion": "turns NH₄ groups"}, {"frequency_cm-1": 458, "symmetry": "B2u (∥ b)", "relative_intensity": 0, "raman_active": false, "kinetic_energy": "H 87%", "motion": "turns NH₄ groups"}, {"frequency_cm-1": 507, "symmetry": "Ag", "relative_intensity": null, "raman_active": true, "kinetic_energy": "O 61%, V 37%"}, {"frequency_cm-1": 523, "symmetry": "B3u (∥ a)", "relative_intensity": 2, "raman_active": false, "kinetic_energy": "O 51%, V 29%, H 20%"}, {"frequency_cm-1": 561, "symmetry": "Au", "relative_intensity": null, "raman_active": false, "kinetic_energy": "V 72%, O 25%"}, {"frequency_cm-1": 561, "symmetry": "B3g", "relative_intensity": null, "raman_active": true, "kinetic_energy": "V 73%, O 26%"}, {"frequency_cm-1": 696, "symmetry": "B1u (∥ c)", "relative_intensity": 100, "raman_active": false, "kinetic_energy": "O 80%, V 20%", "motion": "stretches V–O"}, {"frequency_cm-1": 697, "symmetry": "B2g", "relative_intensity": null, "raman_active": true, "kinetic_energy": "O 79%, V 20%", "motion": "stretches V–O"}, {"frequency_cm-1": 848, "symmetry": "B2u (∥ b)", "relative_intensity": 66, "raman_active": false, "kinetic_energy": "O 71%, V 29%", "motion": "stretches V–O"}, {"frequency_cm-1": 896, "symmetry": "B1g", "relative_intensity": null, "raman_active": true, "kinetic_energy": "O 77%, V 22%", "motion": "stretches V–O"}, {"frequency_cm-1": 903, "symmetry": "B2u (∥ b)", "relative_intensity": 3, "raman_active": false, "kinetic_energy": "O 75%, V 24%", "motion": "stretches V–O"}, {"frequency_cm-1": 914, "symmetry": "Ag", "relative_intensity": null, "raman_active": true, "kinetic_energy": "O 67%, V 32%", "motion": "stretches V–O"}, {"frequency_cm-1": 939, "symmetry": "B3u (∥ a)", "relative_intensity": 37, "raman_active": false, "kinetic_energy": "O 69%, V 30%", "motion": "stretches V–O"}, {"frequency_cm-1": 942, "symmetry": "B1g", "relative_intensity": null, "raman_active": true, "kinetic_energy": "O 83%, V 17%", "motion": "stretches V–O"}, {"frequency_cm-1": 942, "symmetry": "B2u (∥ b)", "relative_intensity": 0, "raman_active": false, "kinetic_energy": "O 92%", "motion": "stretches V–O"}, {"frequency_cm-1": 945, "symmetry": "B1g", "relative_intensity": null, "raman_active": true, "kinetic_energy": "O 77%, V 22%", "motion": "stretches V–O"}, {"frequency_cm-1": 962, "symmetry": "Ag", "relative_intensity": null, "raman_active": true, "kinetic_energy": "O 79%, V 20%", "motion": "stretches V–O"}, {"frequency_cm-1": 971, "symmetry": "B3u (∥ a)", "relative_intensity": 2, "raman_active": false, "kinetic_energy": "O 78%, V 21%", "motion": "stretches V–O"}, {"frequency_cm-1": 1444, "symmetry": "B2u (∥ b)", "relative_intensity": 5, "raman_active": false, "kinetic_energy": "H 87%", "motion": "bends NH₄ groups"}, {"frequency_cm-1": 1446, "symmetry": "B2u (∥ b)", "relative_intensity": 3, "raman_active": false, "kinetic_energy": "H 87%", "motion": "bends NH₄ groups"}, {"frequency_cm-1": 1447, "symmetry": "B3u (∥ a)", "relative_intensity": 0, "raman_active": false, "kinetic_energy": "H 87%", "motion": "bends NH₄ groups"}, {"frequency_cm-1": 1448, "symmetry": "B1g", "relative_intensity": null, "raman_active": true, "kinetic_energy": "H 87%", "motion": "bends NH₄ groups"}, {"frequency_cm-1": 1452, "symmetry": "B3u (∥ a)", "relative_intensity": 19, "raman_active": false, "kinetic_energy": "H 87%", "motion": "bends NH₄ groups"}, {"frequency_cm-1": 1453, "symmetry": "Ag", "relative_intensity": null, "raman_active": true, "kinetic_energy": "H 87%", "motion": "bends NH₄ groups"}, {"frequency_cm-1": 1464, "symmetry": "Ag", "relative_intensity": null, "raman_active": true, "kinetic_energy": "H 88%", "motion": "bends NH₄ groups"}, {"frequency_cm-1": 1471, "symmetry": "B1u (∥ c)", "relative_intensity": 10, "raman_active": false, "kinetic_energy": "H 87%", "motion": "bends NH₄ groups"}, {"frequency_cm-1": 1473, "symmetry": "Au", "relative_intensity": null, "raman_active": false, "kinetic_energy": "H 87%", "motion": "bends NH₄ groups"}, {"frequency_cm-1": 1476, "symmetry": "B1g", "relative_intensity": null, "raman_active": true, "kinetic_energy": "H 87%", "motion": "bends NH₄ groups"}, {"frequency_cm-1": 1516, "symmetry": "B2g", "relative_intensity": null, "raman_active": true, "kinetic_energy": "H 88%", "motion": "bends NH₄ groups"}, {"frequency_cm-1": 1518, "symmetry": "B3g", "relative_intensity": null, "raman_active": true, "kinetic_energy": "H 88%", "motion": "bends NH₄ groups"}, {"frequency_cm-1": 1699, "symmetry": "Ag", "relative_intensity": null, "raman_active": true, "kinetic_energy": "H 100%", "motion": "bends NH₄ groups"}, {"frequency_cm-1": 1700, "symmetry": "B1g", "relative_intensity": null, "raman_active": true, "kinetic_energy": "H 100%", "motion": "bends NH₄ groups"}, {"frequency_cm-1": 1712, "symmetry": "B2g", "relative_intensity": null, "raman_active": true, "kinetic_energy": "H 100%", "motion": "bends NH₄ groups"}, {"frequency_cm-1": 1714, "symmetry": "B3g", "relative_intensity": null, "raman_active": true, "kinetic_energy": "H 100%", "motion": "bends NH₄ groups"}, {"frequency_cm-1": 1717, "symmetry": "B3u (∥ a)", "relative_intensity": 0, "raman_active": false, "kinetic_energy": "H 100%", "motion": "bends NH₄ groups"}, {"frequency_cm-1": 1725, "symmetry": "B2u (∥ b)", "relative_intensity": 0, "raman_active": false, "kinetic_energy": "H 99%", "motion": "bends NH₄ groups"}, {"frequency_cm-1": 1727, "symmetry": "B1u (∥ c)", "relative_intensity": 0, "raman_active": false, "kinetic_energy": "H 100%", "motion": "bends NH₄ groups"}, {"frequency_cm-1": 1729, "symmetry": "Au", "relative_intensity": null, "raman_active": false, "kinetic_energy": "H 100%", "motion": "bends NH₄ groups"}, {"frequency_cm-1": 3029, "symmetry": "B2u (∥ b)", "relative_intensity": 0, "raman_active": false, "kinetic_energy": "H 90%", "motion": "stretches N–H antisymmetrically"}, {"frequency_cm-1": 3029, "symmetry": "B3u (∥ a)", "relative_intensity": 97, "raman_active": false, "kinetic_energy": "H 90%", "motion": "stretches N–H antisymmetrically"}, {"frequency_cm-1": 3029, "symmetry": "B1g", "relative_intensity": null, "raman_active": true, "kinetic_energy": "H 90%", "motion": "stretches N–H antisymmetrically"}, {"frequency_cm-1": 3029, "symmetry": "Ag", "relative_intensity": null, "raman_active": true, "kinetic_energy": "H 90%", "motion": "stretches N–H antisymmetrically"}, {"frequency_cm-1": 3059, "symmetry": "Ag", "relative_intensity": null, "raman_active": true, "kinetic_energy": "H 96%", "motion": "stretches N–H"}, {"frequency_cm-1": 3061, "symmetry": "B1g", "relative_intensity": null, "raman_active": true, "kinetic_energy": "H 96%", "motion": "stretches N–H"}, {"frequency_cm-1": 3061, "symmetry": "B2u (∥ b)", "relative_intensity": 93, "raman_active": false, "kinetic_energy": "H 96%", "motion": "stretches N–H"}, {"frequency_cm-1": 3108, "symmetry": "B3u (∥ a)", "relative_intensity": 0, "raman_active": false, "kinetic_energy": "H 97%", "motion": "stretches N–H"}, {"frequency_cm-1": 3384, "symmetry": "B2u (∥ b)", "relative_intensity": 27, "raman_active": false, "kinetic_energy": "H 95%", "motion": "stretches N–H"}, {"frequency_cm-1": 3385, "symmetry": "B1g", "relative_intensity": null, "raman_active": true, "kinetic_energy": "H 95%", "motion": "stretches N–H"}, {"frequency_cm-1": 3388, "symmetry": "Ag", "relative_intensity": null, "raman_active": true, "kinetic_energy": "H 95%", "motion": "stretches N–H"}, {"frequency_cm-1": 3402, "symmetry": "B3u (∥ a)", "relative_intensity": 0, "raman_active": false, "kinetic_energy": "H 94%", "motion": "stretches N–H"}, {"frequency_cm-1": 3417, "symmetry": "B1u (∥ c)", "relative_intensity": 25, "raman_active": false, "kinetic_energy": "H 92%", "motion": "stretches N–H antisymmetrically"}, {"frequency_cm-1": 3417, "symmetry": "B2g", "relative_intensity": null, "raman_active": true, "kinetic_energy": "H 92%", "motion": "stretches N–H antisymmetrically"}, {"frequency_cm-1": 3423, "symmetry": "Au", "relative_intensity": null, "raman_active": false, "kinetic_energy": "H 92%", "motion": "stretches N–H antisymmetrically"}, {"frequency_cm-1": 3423, "symmetry": "B3g", "relative_intensity": null, "raman_active": true, "kinetic_energy": "H 92%", "motion": "stretches N–H antisymmetrically"}]}, "structure": {"cell": {"a": 4.764, "b": 11.743, "c": 5.77}, "sites": [["N", "4d", 0.0616, 0.0853, 0.25], ["H", "4d", 0.1108, 0.5309, 0.25], ["H", "4d", 0.2495, 0.0399, 0.25], ["H", "8e", 0.0558, 0.1367, 0.1067], ["V", "4d", 0.4572, 0.8263, 0.25], ["O", "4c", 0.423, 0.25, 0], ["O", "4d", 0.1147, 0.8291, 0.25], ["O", "4d", 0.4319, 0.4599, 0.25]], "relaxed_in": "r²SCAN+rVV10", "starting_structure": "a calculated one from the Materials Project"}, "ground_state": {"method": "r²SCAN+rVV10", "program": "dft", "energy_above_hull_meV_per_atom": 0, "magnetic_order": "none"}, "notes_on_the_results": {"notes": ["The second strongest line, at 3029 cm⁻¹, is 97% as strong as the strongest, so a small error could make them change places.", "The Born charges, as means over directions and each element's atoms, are −0.78 for N, 0.54 for H, 3.93 for V and −1.78 for O. A line's dipole needn't follow from the mean Born charges, since their principal values run from −1.02 to −0.48 for N, from 0.20 to 1.40 for H, from 3.17 to 4.75 for V and from −5.12 to −0.63 for O.", "The lowest vibration at Γ, at 25i cm⁻¹, is too near zero to tell whether the crystal would distort."]}, "run_times": {"this_property": ["r²SCAN+rVV10 finite-difference Γ-point phonons with their ground state (36 atoms, 36 k-points): 2.9 min on 16 vCPUs (AMD EPYC).", "r²SCAN DFPT permittivity and Born charges with their ground state (36 atoms, 36 k-points, further k-points of its own for the field's response): 17 s on 16 vCPUs (AMD EPYC).", "Together these used 51 vCPU-minutes."]}}